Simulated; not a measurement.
{"formula": "Tl2ZrCl6", "space_group": "Fm-3m", "property": "refractive index and optical absorption", "method": {"name": "r²SCAN+rVV10 by independent particles, moved to HSE06's gap, without excitons, local fields, phonons or spin–orbit coupling", "program": "dft", "known_error": "In our tests on 54 crystals with direct gaps over 1.2 eV, it missed the refractive index measured below the gap by 3% on average, while Abbe numbers were about a quarter too high, and absorption near the edge was often only half the measured."}, "notes": ["If p, d or f levels of Tl form a band edge, spin–orbit coupling mixes them, which can brighten a weak or forbidden transition, though not one that parity forbids.", "The onsets rest on HSE06's gap, which is too narrow in such halides, and leave out excitons, which lower a real edge and so take back part of that error. In our tests on five, that gap lay from 1.5 eV under the measured edge of absorption to 0.3 above it.", "In our tests on five halides of Tl or Pb, HSE06's gap with the coupling was 0.4 to 1.0 eV narrower than the measured one.", "The remaining notes are on the crystal's structure and ground state.", "The gap of a halide in r²SCAN+rVV10 is typically 25 to 35% too narrow, by our tests."], "structure": {"cell": {"a": 9.92}, "sites": [["Tl", "8c", 0.25, 0.25, 0.25], ["Zr", "4a", 0, 0, 0], ["Cl", "24e", 0.2483, 0, 0]], "relaxed_in": "r²SCAN+rVV10", "starting_structure": "a calculated one, made by putting other elements into a structure from the Materials Project or the Crystallography Open Database and relaxing it with the learned potential PET-OMat"}, "values": {"refractive_index_at_long_wavelengths": 2.01, "electronic_permittivity": 4.02, "refractive_index_at_589_nm": 2.06, "abbe_number": 24, "onset_of_direct_absorption_at_1_per_μm_eV": 4.83, "onset_above_band_gap_eV": 0.31, "onset_of_direct_absorption_at_10_per_μm_eV": 5.06, "direct_absorption_at_589_nm_per_μm": 0, "efficiency_of_an_ideal_solar_cell_0.5_μm_thick_by_direct_absorption_percent": 0.0}, "ground_state": {"method": "r²SCAN+rVV10", "program": "dft", "energy_above_hull_meV_per_atom": 0, "magnetic_order": "none"}, "notes_on_the_results": {"notes": ["Every transition is moved up by 0.87 eV, which makes the least direct gap 4.69 eV, as in HSE06. The band gap in HSE06 is 4.52 eV, and without phonons nothing is absorbed between the two.", "The transition across r²SCAN+rVV10's least direct gap, at Γ, is forbidden or nearly so: its Kane energy 2|p|²/m is under 0.01 eV. The first transition at that point whose mean Kane energy is 1 eV or more lies 0.34 eV higher.", "Up to 12 eV, the mean ε₂, smoothed by 0.1 eV, has peaks of 6.7 at 5.3 eV, 5.4 at 6.7 eV, 6.9 at 8.0 eV and 3.0 at 11.6 eV."]}, "run_times": {"this_property": ["HSE06 single point with band energies (9 atoms, 3×3×3 k-mesh, bands at 3 k-points): 5 s on 16 vCPUs (AMD EPYC).", "r²SCAN+rVV10 single point with independent-particle optics (9 atoms, 4×4×4 k-mesh, 90 bands, k·p interpolation between the k-points): 14 s on 4 vCPUs (AMD EPYC).", "r²SCAN+rVV10 single point with independent-particle optics (9 atoms, 4×4×4 k-mesh, 1 k-point for the optics, 27 empty bands): 9 s on 4 vCPUs (AMD EPYC).", "Together these used 2.9 vCPU-minutes."]}}